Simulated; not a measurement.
{"fragment": "SiBr3N(CH3)2", "formula": "SiC2H6NBr3", "face": "tetragonal MoSi₂(110)", "about": "Part of a network of reactions for the thermal atomic layer deposition of MoSi2 on itself. The slab was cut from the crystal at rev-vdW-DF2's lattice (a = 3.215, c = 7.867 Å), and is 6.8 Å thick, with its lowest 50% of atoms held and Mo and Si outermost. In rev-vdW-DF2 its surface energy is 8% above that of the lowest face that was tried, (112), at chemical potentials midway between those of the film's equilibria with its two neighbouring solids. In rev-vdW-DF2's tests of this slab with Cl, CO and an adatom, a finer k-mesh than the energies' moved an energy of adsorption by up to 0.005 eV (0.2%), a wider cell (where the site was the same) by 0.007 eV (0.3%), and more held layers by 0.04 eV (2.1%), where the percentages are of those energies' mean size. The film is taken to be this form of the crystal, though it may grow in another, or be amorphous.", "method": "Plane-wave PAW DFT. rev-vdW-DF2 made the structures and vibrations, from starts that learned potentials proposed, and r²SCAN+rVV10, optB88-vdW and RPBE are single points on those structures. optB88-vdW is close kin to rev-vdW-DF2, so their agreement shows little, and RPBE has no dispersion, so it binds large fragments too weakly. A star marks what is adsorbed. Each fragment is alone in its cell on a clean face, where a film that grows is crowded and rough. Energies are electronic, with no zero-point energy unless they say so. The slab is Mo28Si56, with its lowest 42 atoms held, in a cell of 1.25 nm² by 27.5 Å, with a dipole correction. Its k-mesh is 2×2 shifted for structures and 3×3 for energies, which are extrapolated from a Gaussian smearing of 0.2 eV. Each energy had a search for lower electronic states. rev-vdW-DF2's also tested for a magnet, and the other methods have spin only where it found one. Free molecules and solids were relaxed in rev-vdW-DF2 too, in cells and meshes of their own, and each method has one cutoff for them and the slab. Atoms count as bonded within 1.22 times the sum of their covalent radii plus 0.1 Å, and hollows of different stacking aren't told apart. Wavenumbers are with the slab held still, so by the reduced mass the stretch of a bond to one of its atoms is too low, by up to about half where that atom is much the lighter.", "search": "The learned potential PET-MAD relaxed 112 starts, which were made by bringing the free molecule down onto the face, and as that could put its centre on the slab, 72 more that were docked. It then tried 96 changes to the lowest. Another learned potential relaxed 144 more starts. DFT relaxed 5 of the proposed structures.", "known_errors": ["Against 9 binding energies of H, O and small molecules on Ru, Rh and Ir, derived from measurements, the mean absolute error was 0.33 eV (29% of the mean size) in rev-vdW-DF2, 0.49 (43%) in r²SCAN+rVV10, 0.33 (29%) in optB88-vdW and 0.29 (25%) in RPBE. In rev-vdW-DF2, all of them were too strong. RPBE's error is mostly that of NH₃ and two alkanes, which it binds too weakly or not at all. In rev-vdW-DF2, 7 differences between them of over 0.2 eV (0.61 on average) were 25% off, and 100% had the right sign. So rev-vdW-DF2 missed our pass mark (0.2 eV and 25%, with differences under 50% off and 85% right in sign). Trends between faces are barely tested. No measured case had a halogen, a precursor or a large ligand, or was on Mo or a compound.", "A random 75 early fragments were searched again, about three times as hard and from another seed. In rev-vdW-DF2 that found a state over 0.1 eV lower (3% of a mean formation energy) in 6 of them, by at most 0.8 eV. The larger ones among them had had about 50 to 65 starts on PET-MAD, where later ones have 112."], "first_starts_that_became_something_else_on_PET-MAD": {"SiBr2N(CH3)2* + Br*": 8}, "adsorption_energy_eV": {"reaction": "SiBr3N(CH3)2(g) → SiBr3N(CH3)2*", "rev-vdW-DF2": -2.28, "r²SCAN+rVV10": -2.14, "optB88-vdW": -2.33, "RPBE": -0.61, "range": "1.72 eV, 93% of their mean size (0.19 eV without RPBE)", "signs": "agree"}, "formation_energy_eV": {"reaction": "2 CH4(g) + NH3(g) + SiH4(g) + 3 HBr(g) → SiBr3N(CH3)2* + 6 H2(g)", "rev-vdW-DF2": -3.23, "r²SCAN+rVV10": -2.99, "optB88-vdW": -3.41, "RPBE": -0.69, "range": "2.72 eV, 105% of their mean size (0.42 eV without RPBE)", "signs": "agree"}, "desorption": {"about": "Whole, by detailed balance with an ideal gas, assuming that every collision sticks with no barrier, on 15 sites a nm². It may react sooner. The adsorbate's atoms vibrate harmonically on a rigid slab, with imaginary modes and those under 50 cm⁻¹ raised to that, which understates the entropy of what is loosely bound.", "°C": [200, 300, 400], "rev-vdW-DF2_zero_point_change_on_adsorbing_eV": -0.01, "free_energy_of_adsorption_at_10_Pa_eV": {"rev-vdW-DF2": [-0.91, -0.64, -0.37], "r²SCAN+rVV10": [-0.77, -0.5, -0.23], "optB88-vdW": [-0.97, -0.7, -0.43], "RPBE": [0.75, 1.03, 1.3]}, "log10_rate_constant_per_s": {"rev-vdW-DF2": [-6.1, -2.0, 0.8], "r²SCAN+rVV10": [-4.5, -0.8, 1.9], "optB88-vdW": [-6.7, -2.5, 0.4], "RPBE": [11.7, 12.7, 13.3], "range": [18.4, 15.2, 12.9], "range_without_RPBE": [2.2, 1.7, 1.5]}}, "in_rev-vdW-DF2": {"bonded": "Si to 1 Si; Br to 1 Mo (×3)", "bonds_to_the_slab_Å": {"Si10–Si(s)": [2.51], "Br11–Mo(s)": [2.72], "Br12–Mo(s)": [2.69], "Br13–Mo(s)": [2.63]}, "own_bonds_Å": {"C1–N5": 1.46, "N5–C6": 1.47, "N5–Si10": 1.74, "Si10–Br11": 2.46, "Si10–Br12": 2.49, "Si10–Br13": 2.84}, "bader_charge_e": -0.77, "bader_charges_e": {"C1": 0.33, "N5": -1.42, "C6": 0.33, "Si10": 1.52, "Br11": -0.55, "Br12": -0.53, "Br13": -0.53}, "work_function_eV": {"clean": 4.45, "with_it": 4.24}, "d_band_centre_of_the_bonded_atoms_when_clean_eV": -0.11, "largest_move_of_a_slab_atom_Å": 0.27, "wavenumbers_cm-1": "28 38 42 51 54 59 88 102 112 126 147 151 173 188 196 229 240 323 363 405 650 956 1045 1075 1120 1123 1247 1394 1421 1428 1441 1442 1462 2890 2895 2945 2952 3039 3045", "poses_and_their_eV_above_it_on_the_structures_mesh": [["Si to 1 Si; Br to 1 Mo (×3)", 0.0], ["N to 1 Mo; Si to 1 Si; Br to 1 Mo (×2)", 0.05]], "structure_Å": "C1 0.00 0.00 5.26; H2 -0.09 0.42 6.27; H3 0.33 -1.05 5.35; H4 -0.99 0.01 4.79; N5 0.96 0.80 4.49; C6 2.28 0.74 5.12; H7 2.62 -0.31 5.22; H8 2.23 1.19 6.13; H9 3.03 1.29 4.54; Si10 0.82 0.97 2.77; Br11 -1.58 1.50 2.67; Br12 2.26 3.00 2.61; Br13 1.64 -1.74 2.57; Si(s) 0.94 0.81 0.26; Mo(s) -1.69 1.34 -0.05; Mo(s) 2.62 2.85 -0.06; Mo(s) 1.77 -1.69 -0.05"}, "run_times": ["a search for a fragment's poses with the learned potential PET-MAD (97 atoms): 1,099 s on 16 vCPUs (AMD EPYC).", "relaxations with a learned potential, and not DFT (97 atoms): 45 s on one shared H100.", "rev-vdW-DF2 relaxation of a slab, 6 runs (84 to 97 atoms): 23 to 703 s each on 16 vCPUs (AMD EPYC, Intel Xeon).", "rev-vdW-DF2 single point on a slab, with a search for lower electronic states, 4 runs (84 to 97 atoms): 55 to 389 s each on 16 vCPUs (AMD EPYC, Intel Xeon).", "r²SCAN+rVV10 single point on a slab, with a search for lower electronic states, 2 runs (84 to 97 atoms): 150 to 185 s each on 16 vCPUs (AMD EPYC, Intel Xeon).", "optB88-vdW single point on a slab, with a search for lower electronic states, 2 runs (84 to 97 atoms): 57 to 74 s each on 16 vCPUs (Intel Xeon).", "RPBE single point on a slab, with a search for lower electronic states, 2 runs (84 to 97 atoms): 76 to 85 s each on 16 vCPUs (Intel Xeon).", "rev-vdW-DF2 force constants of an adsorbate by finite differences in the DFT code, 3 runs (97 atoms): 300 to 1,128 s each on 16 vCPUs (AMD EPYC, Intel Xeon)."]}